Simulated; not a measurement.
{"formula": "Sr2AuF6", "space_group": "Cmce", "property": "refractive index and optical absorption", "method": {"name": "r²SCAN by independent particles, moved to HSE06's gap, without excitons, local fields, phonons or spin–orbit coupling", "program": "dft", "known_error": "We have no test on magnets, and in our tests on 54 other crystals with direct gaps over 1.2 eV, it missed the refractive index measured below the gap by 3% on average."}, "notes": ["Spin–orbit coupling, which is left out, narrows the band gap by an estimated 0.13 eV, and may move the onsets by as much.", "The onsets share the error of HSE06's gap. We have no test on such magnets, and in our tests on 44 magnetic insulators of 3d metals HSE06 missed the measured gap by 0.7 eV on average.", "Coordinates of k are in the reciprocal axes of the conventional cell.", "The remaining notes are on the crystal's structure and ground state.", "With spin–orbit coupling a gap in r²SCAN is usually too narrow, so it needn't be nearer the real one than the gap without.", "r²SCAN can choose the wrong magnetic order, or give one to a crystal that really has none."], "caution": "Some of these results are doubtful; see the notes after them.", "structure": {"cell": {"a": 17.126, "b": 5.802, "c": 5.798}, "sites": [["Sr", "8d", 0.3337, 0, 0], ["Au", "4a", 0, 0, 0], ["F", "8e", 0.25, 0.2428, 0.25], ["F", "16g", 0.0887, 0.1785, 0.821]], "relaxed_in": "r²SCAN", "starting_structure": "a guess, made by putting other elements into another crystal's structure, and relaxing or resizing it with learned potentials"}, "values": {"refractive_index_at_long_wavelengths": 1.56, "electronic_permittivity": 2.44, "refractive_index_at_589_nm": 1.58, "refractive_index_at_589_nm_by_polarisation": {"along a": 1.6, "along b": 1.56, "along c": 1.56}, "birefringence_at_long_wavelengths": 0.039, "birefringence_at_589_nm": 0.044, "abbe_number": 55, "onset_of_direct_absorption_at_1_per_μm_eV": 5.92, "onset_above_band_gap_eV": 2.85, "onset_of_direct_absorption_at_10_per_μm_eV": 6.12, "direct_absorption_at_589_nm_per_μm": 0, "efficiency_of_an_ideal_solar_cell_0.5_μm_thick_by_direct_absorption_percent": 0.1}, "ground_state": {"method": "r²SCAN", "program": "dft", "energy_above_hull_meV_per_atom": 40, "magnetic_order": "antiferromagnetic", "kind_of_order_is_decided_in_this_method": false}, "notes_on_the_results": {"notes": ["Every transition is moved up by 1.56 eV, which makes the least direct gap 3.12 eV, as in HSE06. The band gap in HSE06 is 3.07 eV, and without phonons nothing is absorbed between the two.", "The transition across r²SCAN's least direct gap, at a point near k = (0.9, 0.25, 0.26), is forbidden or nearly so: its Kane energy 2|p|²/m is under 0.01 eV. No transition at that point up to 3.0 eV higher has a mean Kane energy of 1 eV.", "Direct absorption that is under 1 per μm, but can still matter in a thick piece, begins at the least direct gap of 3.12 eV.", "Some polarisation reaches 1 per μm at 3.12 eV, but from 3.15 to 5.90 eV none does, and only at 5.96 eV do they all. By axis, it is first reached at 3.12 eV along a, 5.90 eV along b and 5.93 eV along c. In between, the strongest absorption falls back to 0.00 per μm, at 3.31 eV.", "Up to 10 eV, the mean ε₂, smoothed, has peaks of 1.3 at 6.3 eV, 2.2 at 7.3 eV and 0.76 at 8.2 eV.", "Sunlight (AM1.5G) offers 1.5 mA/cm² above the band gap of 3.07 eV, of which a film 500 nm thick on a mirror, with no reflection at its front, absorbs 0.1 by direct transitions. With only the radiative loss of a perfect absorber with that gap, a film's efficiency would be 0.1%. That is as uncertain as the absorption near the edge.", "The shift exceeds the gap that it corrects, so the strength of the absorption near the edge is uncertain. Where that absorption is strong, the index is uncertain too, even at long wavelengths. In a magnet one shift for all transitions is crude, and those within an ion's own shell, which colour many such crystals, are missing. If p, d or f levels of Au form a band edge, spin–orbit coupling mixes them, which can brighten a weak or forbidden transition, though not one that parity forbids, and can shrink the spread between polarisations.", "A weaker band lies below the main absorption, and the onset at 1 per μm may be either's.", "The remaining notes are on the crystal's structure and ground state.", "The magnetic order is undecided, since the lowest states are too close to rank with confidence.", "Without a U, the gap in r²SCAN of a compound with moments on an open d shell can be several times too narrow."]}, "run_times": {"this_property": ["HSE06 single point with band energies (18 atoms, 24 k-points, bands at 3 k-points, spin-polarised): 49 s on 16 vCPUs (AMD EPYC).", "r²SCAN single point with independent-particle optics, 2 runs (18 atoms, 160 k-points, spin-polarised): 47 s (1 k-point for the optics, 47 empty bands) and 9.5 min (80 empty bands) on 16 vCPUs (AMD EPYC).", "Together these used 3.0 vCPU-hours."]}}